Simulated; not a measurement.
{"formula": "Ca3Ga2P4", "space_group": "C2/c", "property": "electric field gradients and quadrupole couplings", "method": {"name": "r²SCAN", "program": "dft", "known_error": "In our tests on 74 crystals, 83 quadrupole couplings of various elements lay typically 10% from the measured ones, and within 25% four times in five, though small ones can be far off."}, "notes": ["The gradients are for atoms at rest. Vzz is the tensor's principal value of largest size. A coupling is the size of eQVzz/h, for the isotope's tabulated quadrupole moment Q (Stone, IAEA, INDC(NDS)-0833, 2021). A site's number counts its element's sites in the structure's order.", "The remaining notes are on the crystal's structure and ground state.", "The gap in r²SCAN is typically 20 to 30% too narrow, by our tests."], "structure": {"cell": {"a": 12.619, "b": 9.853, "c": 6.451, "beta": 91.01}, "sites": [["Ca", "4e", 0, 0.1005, 0.25], ["Ca", "8f", 0.1215, 0.3728, 0.9758], ["Ga", "8f", 0.2026, 0.1214, 0.5917], ["P", "8f", 0.114, 0.328, 0.4786], ["P", "8f", 0.1538, 0.0879, 0.938]], "relaxed_in": "r²SCAN", "starting_structure": "a calculated one from the Materials Project"}, "values": {"sites": {"Ca1": {"Vzz_1e21_V_per_m2": -0.97, "asymmetry": 0.29, "isotope": "43Ca", "quadrupole_coupling_size_MHz": 0.961, "highest_NQR_line_MHz": 0.204}, "Ca2": {"Vzz_1e21_V_per_m2": 2.2, "asymmetry": 0.17, "isotope": "43Ca", "quadrupole_coupling_size_MHz": 2.17, "highest_NQR_line_MHz": 0.463}, "Ga": {"Vzz_1e21_V_per_m2": 2.01, "asymmetry": 0.74, "Vzz_axis": "at 72° to its shortest bond (to P)", "isotope": "69Ga", "quadrupole_coupling_size_MHz": 8.31, "highest_NQR_line_MHz": 4.52}, "P1": {"Vzz_1e21_V_per_m2": -4.25, "asymmetry": 0.18}, "P2": {"Vzz_1e21_V_per_m2": 5.34, "asymmetry": 0.75}}}, "ground_state": {"method": "r²SCAN", "program": "dft", "energy_above_hull_meV_per_atom": 0, "magnetic_order": "none"}, "notes_on_the_results": {"notes": ["By Löwdin's projections, Ga's p orbital along the axis of Vzz holds 0.66 electrons, and the two across it 0.64 each on average. These counts move charge from anions to cations, so they compare only between sites with like neighbours, and to about 0.03 electron. So small an imbalance says little about the gradient."]}, "run_times": {"this_property": ["r²SCAN single point with electric field gradients (18 atoms, 90 k-points): 5 s on 16 vCPUs (AMD EPYC).", "r²SCAN single point (18 atoms, 90 k-points): 7 s on 16 vCPUs (AMD EPYC).", "Together these used 3.2 vCPU-minutes."]}}